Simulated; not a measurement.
{"material": "amorphous As₁₀In₆Te₇₆Se₈", "nominal_atomic_percent": {"As": 10.0, "In": 6.0, "Se": 8.0, "Te": 76.0}, "how_its_cells_were_made": "A learned potential (a NEP) cooled 6 melts of about 100 atoms (starting temperature 1200 K) at 0.7 K/ps, under 0.3 GPa, and another, PET-MAD, annealed them. VASP, in r²SCAN+rVV10 without spin, then relaxed each glass's atoms and volume at 0 K. The melts were cooled under a load, which was chosen to bring six trial glasses near their measured densities. So fast a quench leaves more disorder than a real glass has, and the composition may really crystallise or unmix.", "cell": "Number 3 of 6. One cell's values scatter about the glass's.", "atoms_in_the_cell": {"As": 10, "In": 6, "Se": 8, "Te": 76}, "structure": {"method": "A learned potential's quench, last relaxed in r²SCAN+rVV10 by our DFT code.", "cubic_cell_side_angstrom": 15.097, "positions_angstrom": {"As": [[4.68, 1.82, 9.03], [7.72, 0.71, 3.51], [2.24, 0.2, 3.52], [1.13, 5.11, 12.63], [2.88, 12.57, 6.69], [12.74, 8.62, 11.97], [10.45, 10.66, 14.18], [0.89, 2.23, 4.07], [8.02, 12.99, 0.49], [13.77, 0.68, 12.52]], "In": [[6.54, 5.36, 5.89], [8.07, 3.35, 9.07], [8.44, 4.83, 2.38], [10.05, 3.24, 5.5], [14.72, 6.33, 9.54], [12.13, 6.15, 3.36]], "Se": [[7.6, 3.0, 4.24], [10.89, 3.9, 3.03], [1.6, 6.94, 11.11], [6.35, 1.82, 10.74], [6.07, 2.82, 7.34], [8.95, 5.05, 7.04], [0.81, 1.76, 12.7], [8.85, 5.66, 15.02]], "Te": [[8.76, 2.26, 14.79], [9.11, 4.85, 11.3], [6.22, 4.65, 12.98], [4.15, 10.25, 13.85], [13.01, 1.28, 14.99], [2.06, 9.11, 8.02], [8.06, 7.19, 4.05], [11.28, 7.65, 1.13], [4.7, 9.09, 4.98], [5.44, 13.46, 0.94], [9.97, 1.19, 11.48], [5.65, 1.97, 1.21], [10.04, 1.25, 8.75], [2.98, 1.07, 0.9], [11.53, 12.77, 2.4], [11.39, 12.47, 8.24], [12.95, 3.53, 6.12], [2.39, 5.97, 14.72], [10.86, 6.43, 9.84], [7.82, 11.07, 13.76], [14.37, 13.99, 2.22], [13.28, 1.27, 8.18], [2.95, 5.52, 7.21], [13.23, 9.34, 2.19], [0.08, 5.34, 6.96], [10.73, 9.77, 5.3], [13.65, 5.59, 13.36], [6.84, 12.53, 4.32], [2.5, 7.5, 4.4], [13.81, 10.93, 15.06], [5.06, 14.07, 6.35], [15.09, 9.33, 13.22], [3.64, 14.04, 12.66], [9.94, 0.14, 5.06], [0.24, 7.33, 0.87], [13.33, 8.82, 9.4], [3.35, 12.23, 2.56], [11.06, 13.18, 14.76], [4.19, 1.25, 4.99], [5.4, 7.69, 13.79], [8.76, 12.94, 6.28], [3.0, 12.75, 9.31], [6.88, 11.53, 8.67], [5.42, 4.73, 1.59], [1.62, 13.38, 14.47], [0.67, 11.03, 9.39], [3.77, 3.49, 12.75], [5.36, 7.29, 7.64], [12.7, 11.64, 5.85], [13.09, 4.43, 10.87], [13.63, 1.02, 3.99], [7.41, 8.05, 11.06], [14.59, 13.22, 12.71], [0.86, 14.15, 6.07], [1.96, 0.28, 10.84], [2.88, 9.82, 1.16], [9.66, 0.61, 1.71], [8.85, 8.26, 8.69], [8.67, 13.84, 11.84], [0.6, 9.26, 5.6], [0.44, 11.79, 3.81], [11.85, 7.31, 5.9], [0.97, 1.33, 7.73], [11.38, 3.42, 14.43], [6.01, 8.38, 2.54], [5.41, 10.01, 10.45], [14.97, 5.64, 3.14], [3.24, 3.97, 9.86], [8.84, 11.38, 2.46], [1.32, 3.32, 1.72], [4.26, 4.77, 4.16], [6.66, 14.09, 9.9], [11.24, 10.77, 11.71], [13.35, 13.77, 9.61], [8.02, 8.13, 14.97], [5.52, 5.88, 10.18]]}}, "density": {"method": "The volume that VASP's r²SCAN+rVV10 gave after the learned potential's quench.", "known_error": "It was about 4% under the measured density in 32 chalcogenide glasses and films.", "g_per_cm3": 5.68}, "thermal_conductivity": {"method": "Calculated by the harmonic theory of Allen and Feldman, in r²SCAN+rVV10 without spin, by our plane-wave PAW DFT code. That relaxed the cell's atoms again at its volume, to 0.003 eV/Å, and found its force constants by perturbation theory, at 300 eV and Γ. They were interpolated to 4×4×4 wavevectors. The long-ranged forces of the Born charges are left out in this cell, where the filled and empty levels at that k-point, which may be a defect's, lie within 0.5 eV, and the levels there are smeared by 0.05 eV. A mode's diffusivity sums its couplings to the others by the heat flux, and we gave that sum's delta function a Gaussian's standard deviation of 0.26 meV, which is four spacings of the lower half of the modes. The modes have Bose–Einstein statistics, and the structure is frozen at every temperature. Anharmonicity, the long free paths of sound waves, any electrons' heat and a film's interfaces are left out.", "known_error": "It usually reads low, and it failed its check on changes. For about 35 chalcogenide glasses and films at room temperature, it gave a median of about 0.75 of the measured value, and 0.6 to 1.15 for eight in ten. Most bulk selenides read about 0.7, as did Ge₂Sb₂Te₅, the best-measured film, while one laboratory's films and two Te-rich glasses mostly read high. It followed the changes among bulk Ge–Ga–Se glasses, but among like tellurides it did worse than assuming none. Other temperatures are unchecked, and many such glasses soften or crystallise below 600 K.", "cautions": ["Some of these results are doubtful; see the notes after them."], "at_300_k_w_per_m_k": 0.144, "along_x_y_and_z_at_300_k_w_per_m_k": [0.167, 0.134, 0.131], "by_temperature_w_per_m_k": {"100 K": 0.136, "150 K": 0.141, "200 K": 0.143, "250 K": 0.144, "300 K": 0.144, "400 K": 0.144, "500 K": 0.145, "600 K": 0.145}, "notes_on_the_results": {"cautions": ["In this cell, some interpolated modes away from Γ are imaginary, and are left out."]}}, "run_times": ["r²SCAN+rVV10 relaxation, perturbation theory and Allen–Feldman sums in our DFT code (100 atoms): 3,403 s on 16 vCPUs (AMD EPYC)."]}